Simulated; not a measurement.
{"material": "amorphous Al₄₅B₂₇Si₂₃Ba₅ oxide", "nominal_atomic_percent": {"Al": 17.37, "B": 10.42, "Ba": 1.93, "O": 61.39, "Si": 8.88}, "how_its_cells_were_made": "The learned potential PET-MAD-S 1.6 cooled 6 melts of about 101 atoms (starting temperature 3800 to 4400 K) at 110 to 120 K/ps, with its pressure corrected to DFT's, to 45% of their starting temperature, and then to 300 K in a few ps. VASP, in r²SCAN+rVV10 without spin, then relaxed each glass's atoms and volume at 0 K. Springs kept the hot anions from pairing. So fast a quench leaves more disorder than a real glass has, and the composition may really crystallise or unmix.", "caution": "Some of these results are doubtful; see the notes after them.", "cell": "Number 1 of 6. One cell's values scatter about the glass's.", "atoms_in_the_cell": {"Al": 18, "B": 10, "Ba": 2, "O": 62, "Si": 9}, "structure": {"method": "A learned potential's quench, last relaxed in r²SCAN+rVV10 by our DFT code.", "cubic_cell_side_angstrom": 10.83, "positions_angstrom": {"Al": [[6.87, 1.38, 7.82], [4.04, 0.13, 0.17], [3.35, 9.58, 5.57], [2.17, 10.43, 8.14], [1.05, 10.47, 10.75], [8.37, 7.45, 10.66], [6.38, 9.89, 5.25], [5.02, 1.33, 5.95], [2.85, 6.53, 0.37], [3.98, 6.24, 3.06], [0.69, 8.76, 4.81], [8.72, 2.82, 5.94], [3.93, 2.06, 8.98], [3.19, 4.55, 7.64], [1.86, 1.04, 5.63], [6.57, 4.5, 7.03], [2.39, 8.96, 2.27], [1.36, 2.18, 3.11]], "B": [[8.64, 2.93, 0.36], [7.31, 4.16, 4.42], [5.09, 6.81, 0.82], [5.86, 8.02, 2.83], [0.16, 3.38, 4.7], [10.44, 1.7, 9.95], [7.24, 3.92, 2.08], [9.09, 9.05, 6.09], [6.8, 5.29, 9.64], [2.16, 3.78, 0.99]], "Ba": [[5.43, 7.92, 8.11], [9.57, 5.99, 3.59]], "O": [[0.96, 9.55, 9.23], [7.45, 10.33, 0.91], [3.16, 0.46, 9.32], [3.63, 5.0, 4.15], [7.18, 4.78, 3.16], [2.82, 1.36, 3.88], [9.08, 10.1, 2.99], [9.92, 7.51, 9.92], [9.91, 8.31, 5.23], [7.55, 3.01, 7.31], [0.72, 2.13, 4.92], [3.4, 9.66, 3.55], [1.69, 7.35, 10.27], [1.84, 7.55, 5.4], [4.43, 7.02, 10.48], [9.89, 2.7, 10.74], [5.22, 9.89, 10.33], [7.47, 5.92, 10.62], [2.52, 9.98, 0.81], [7.54, 2.41, 10.57], [8.51, 7.91, 1.57], [1.0, 0.69, 7.31], [10.53, 9.88, 0.8], [7.16, 0.27, 9.09], [4.97, 9.03, 5.85], [4.63, 5.72, 1.51], [2.08, 4.94, 0.51], [10.05, 3.95, 5.5], [7.39, 8.58, 9.78], [4.86, 1.92, 10.51], [6.74, 9.05, 3.24], [5.15, 1.96, 7.73], [0.4, 0.83, 2.59], [7.77, 9.01, 5.91], [9.75, 9.76, 7.12], [8.48, 3.73, 1.5], [7.78, 2.9, 4.47], [3.43, 0.49, 6.36], [2.66, 3.65, 6.19], [6.09, 3.34, 1.64], [5.14, 7.34, 3.7], [2.77, 8.92, 7.32], [2.22, 2.69, 1.59], [3.06, 3.53, 8.97], [5.9, 4.25, 9.92], [0.71, 9.01, 3.01], [7.26, 5.0, 5.49], [1.57, 10.14, 5.28], [9.4, 1.3, 6.32], [2.73, 7.24, 2.1], [0.61, 7.42, 7.8], [0.53, 3.83, 3.46], [4.44, 0.58, 1.81], [4.82, 4.72, 6.71], [6.58, 0.52, 6.32], [2.94, 6.28, 7.59], [4.96, 2.81, 5.02], [5.25, 0.33, 4.35], [9.77, 1.13, 8.88], [0.83, 1.28, 10.31], [6.89, 5.64, 8.32], [5.83, 7.81, 1.45]], "Si": [[4.03, 0.38, 3.3], [0.51, 7.9, 9.36], [7.94, 9.34, 2.09], [10.56, 10.26, 2.35], [2.02, 7.44, 7.02], [10.16, 0.48, 7.43], [4.01, 4.03, 5.36], [6.83, 10.03, 10.23], [6.03, 2.95, 0.06]]}}, "density": {"method": "The volume that VASP's r²SCAN+rVV10 gave after the learned potential's quench.", "known_error": "It was 4% from the measured density (root mean square) in 45 oxide glasses and dense films.", "g_per_cm3": 2.76}, "thermal_conductivity": {"method": "Calculated by the harmonic theory of Allen and Feldman, in r²SCAN+rVV10 without spin, by our plane-wave PAW DFT code. That relaxed the cell's atoms again at its volume, to 0.003 eV/Å, and found its force constants by perturbation theory, at 500 eV and Γ. They were interpolated to 4×4×4 wavevectors, with the long-ranged forces of the Born charges. A mode's diffusivity sums its couplings to the others by the heat flux, and we gave that sum's delta function a Gaussian's standard deviation of 1.6 meV, which is four spacings of the lower half of the modes. The modes have Bose–Einstein statistics, and the structure is frozen at every temperature. Anharmonicity, the long free paths of sound waves, any electrons' heat and a film's interfaces are left out.", "known_error": "It usually reads low, and it failed its check on films. For about 55 bulk oxide glasses at room temperature, it gave a median 0.8 of the measured value, and 0.65 to 1.1 for eight in ten. About a quarter of those were measured as diffusivities, which we multiplied by our own heat capacities. For 19 oxide and nitride films the median was 0.8 too, but that range was 0.5 to 1.6, and it predicted the changes between one laboratory's films no better than assuming none. In–Zn and In–Ga–Zn oxides read 0.45 to 0.75, and no oxide of Hf or Zr could be checked. Other temperatures are nearly unchecked, and the cold values can be much lower still, as Si₃N₄'s was at 100 K.", "at_300_k_w_per_m_k": 0.804, "along_x_y_and_z_at_300_k_w_per_m_k": [0.844, 0.692, 0.878], "by_temperature_w_per_m_k": {"100 K": 0.384, "150 K": 0.541, "200 K": 0.656, "250 K": 0.741, "300 K": 0.804, "400 K": 0.889, "500 K": 0.94, "600 K": 0.972}}, "dielectric_response": {"method": "Perturbation theory in r²SCAN+rVV10 by our DFT code, on a shifted 2×2×2 mesh, with the ions' part from the harmonic modes at Γ. One soft mode can dominate that part in a cell.", "known_error": "These weren't themselves checked against measurements. In 356 oxide cells both constants were a median 2% above those of a method in VASP, whose static constant erred by about 25% against measured oxides. That one was 1.6 to 1.8 times too high for five of nine films with much La or Zr, and only 0.4 to 0.6 of the four highest measured constants, those of Nb₂O₅, SrTa₂O₆, LaLuO₃ and a bismuth borate.", "electronic_dielectric_constant": 2.47, "static_dielectric_constant": 6.58, "mean_born_charges_e": {"Al": 2.73, "B": 2.07, "Ba": 2.64, "O": -1.66, "Si": 3.09}}, "notes_on_the_results": {"caution": ["In this cell, as last relaxed in r²SCAN+rVV10 by our DFT code, boron has only two neighbours within 2 Å at 1 of 10 sites. The learned potential's fast quench often leaves such atoms, which a real glass needn't have. In r²SCAN+rVV10, cells with them typically have a harmonic mode at 1,800 to 2,100 cm⁻¹, which cells without them lack."]}, "run_times": ["r²SCAN+rVV10 relaxation, perturbation theory with a field and Allen–Feldman sums in our DFT code (101 atoms): 415 s on 16 vCPUs (AMD EPYC)."]}